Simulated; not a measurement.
{"formula": "Sc4In2O9", "space_group": "P-3c1", "property": "point defect", "of": {"defect": "F on O's site", "site": ["O", "6f", 0.3069, 0, 0.25]}, "method": {"name": "r²SCAN supercell at one k-point, searched from several starting structures in PBEsol, corrected for its size, and set against HSE06's band edges", "program": "VASP 6.6.1, with our DFT code for the band edges and the permittivity, and pydefect 0.10.1 for the correction"}, "notes": ["Charges from +1 to −1 were calculated, in a supercell of 120 atoms whose images lie 10.8 Å apart. There, at one mean-value k-point, away from Γ, VASP relaxed twelve defect structures with PBEsol, and then, with r²SCAN, the best at each charge that the defect held. A relaxation stops, often at its first step in the second functional, once it is predicted to gain under 4 meV more in the first or 8 meV in the second, and that gain is counted. One that runs out of steps may have up to 50 meV left. The size correction (after Kumagai and Oba) uses a static permittivity of 15.8 to 17.3 by axis. Of two sites it is on the one that is lowest at a charge of +1, by 0.07 eV in PBEsol. Its other charges were started only there, and on another site its levels may differ.", "The remaining notes are on the crystal's structure and ground state.", "The gap in r²SCAN is typically 20 to 30% too narrow, by our tests."], "caution": "Some of these results are doubtful; see the notes after them.", "structure": {"cell": {"a": 5.382, "c": 14.412}, "sites": [["Sc", "4d", "1/3", "2/3", 0.022], ["Sc", "4d", "1/3", "2/3", 0.3116], ["In", "4c", 0, 0, 0.1426], ["O", "6f", 0.3069, 0, 0.25], ["O", "12g", 0.0339, 0.3764, 0.9177]], "relaxed_in": "r²SCAN", "starting_structure": "a calculated one from the Alexandria database"}, "values": {"host_band_gap_eV": 5.43, "stable_charges": null, "transition_levels": [{"charges": "+1/0", "above_valence_band_eV": null, "below_conduction_band_eV": null}, {"charges": "0/-1", "above_valence_band_eV": null, "below_conduction_band_eV": null}], "formation_energy_with_fermi_level_at_valence_band_top_eV": {"+1": -2.83, "0": null, "-1": 6.88}, "formation_energy_with_fermi_level_in_mid_gap_eV": -0.12, "growth_for_these_energies": {"favours_the_defect": "most", "chemical_potentials_from_elements_at_0_K_eV": {"F": -4.12, "O": -3.07}, "in_equilibrium_with": ["the phases into which the crystal would decompose, in its place", "solid In₂O₃ from the Materials Project", "solid Sc₂O₃ from the Materials Project", "solid InO from Alexandria", "solid ScOF from the Materials Project"]}, "unpaired_electrons": {"+1": 0, "0": 1, "-1": 0}}, "ground_state": {"method": "r²SCAN", "program": "our DFT code", "energy_above_hull_meV_per_atom": 45, "magnetic_order": "none"}, "notes_on_the_results": {"notes": ["Aligned by the mean electrostatic potential, HSE06's valence-band top lies 0.68 eV below r²SCAN's, and its conduction-band bottom 0.30 eV above r²SCAN's, whose gap is 4.44 eV with the supercell's settings. Unless it is said below, a deep level stays put while those edges move, so its depth changes by that edge's shift.", "The charges' crossing (+1/−1) lies 4.86 eV above the valence-band top.", "At a charge of +1, it has 2 Sc at 2.18 Å and 2 In at 2.42 Å, where O had 2 Sc at 2.07 Å and 2 In at 2.26 Å. At a charge of −1, it has 2 Sc at 2.11 to 2.14 Å and 1 In at 2.35 Å, where O had 2 Sc at 2.07 Å and 2 In at 2.26 Å (of which 1 In is now 2.85 Å away), and lies 0.3 Å off the site. At a charge of 0 the defect has the localised electron. 44% of its orbital is on one In, with 27% in all on three O nearby. The In's 5 bonds to O, of 2.09 to 2.25 Å, lengthen by between 0.07 and 0.21 Å, and its bond to F, of 2.43 Å, lengthens by 0.27 Å.", "These energies put the crystal 45 meV per atom above its competing phases of other formulas, so it is taken as level with them, which narrows the chemical potentials' range or fixes them.", "The following capture's numbers are only for information, and aren't settled, since the energy of one of its two charges isn't. At a charge of 0 the defect can capture a hole from the valence-band top, which frees 4.68 eV. The atoms then move, by 2.4 amu^½ Å in mass-weighted distance, and give 1.26 eV to phonons, so the emission peaks at 3.42 eV. Of that relaxation, 0.25 eV is the correction for the cell's size, mostly for the ions' polarisation beyond it. The motion and its forces are only those within the cell. By the forces that set off that motion, the phonons' mean energy is 61 meV, and so the Huang–Rhys factor is 21. That makes the band 0.65 eV wide at half its height in the cold, and 0.72 eV at 300 K. The two states' parabolas cross 2.3 eV up, which is the classical barrier to capture without light. Any error in HSE06's gap passes into these energies.", "At a charge of 0 the electron is loosely trapped. In our tests such ones came out up to 1.1 eV deeper than in HSE06, so that charge's energy and levels aren't settled.", "These numbers aren't settled, and are only for information. The charges that came out stable are +1, 0 and −1. With the Fermi level at the valence-band top, the formation energy came out at 1.85 eV at a charge of 0. A localised carrier's energy is from an orbital of the distorted cell without it, and moves with its band edge from r²SCAN to HSE06. Counted from the valence-band top, the runs put the level (+1/0) at 4.68 eV and the level (0/−1) at 5.03 eV.", "F₂ and O₂ are taken as no richer than at 1000 K and 1 bar, and all else is at 0 K. With the Fermi level less than 2.83 eV above the valence-band top its energy is below zero, so it would form until it had pushed the Fermi level back.", "Only the nearest neighbours are listed, so longer bonds may be left out. HSE06 often makes so wide a gap too narrow, by a few tenths of an eV or, in the widest, by over 2 eV, so levels may lie further from one edge or both than is given, and one just inside the true gap may be missed. The edges' error also passes into the formation energies of charged states, and of those with a shallow or localised carrier."], "on_the_method": {"known_error": "Twenty donors' levels were 0.15 eV from measured ones on average, but the seven deeper than 0.1 eV were 0.4 off and the worst 1.4; formation energies were 0.5 eV off for Schottky and Frenkel pairs, nearly all in halides, and a like calculation of neutral oxygen vacancies was 0.8 eV off."}}, "run_times": {"this_property": ["Our DFT code, r²SCAN single point (30 atoms, 36 k-points): 14 s on 4 vCPUs (Intel Xeon).", "Our DFT code, HSE06 single point (30 atoms, 36 k-points): 87 s on 16 vCPUs (AMD EPYC).", "Our DFT code, r²SCAN single point with band energies (30 atoms, 72 k-points, bands at 4 k-points): 19 s on 4 vCPUs (AMD EPYC).", "Our DFT code, r²SCAN DFPT Γ-point phonons, permittivity and Born charges with their ground state (30 atoms, 36 k-points, further k-points of its own for the field's response): 64 s on 16 vCPUs (AMD EPYC).", "pydefect, finite-size charge corrections, 15 runs: 2 to 3 s each on 4 vCPUs, summing to 32 s.", "Its runs, timed or not, include those on the perfect crystal, and any on an element, but not those behind its hull of competing phases."]}}